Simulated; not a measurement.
{"formula": "MnF5", "space_group": "Pbcm", "property": "a calculation that gave no result", "of": {"calculation": "magnetocrystalline anisotropy", "settings": {"functional": "r2SCAN", "self-consistent": false}}, "method": {"name": "magnetocrystalline anisotropy, for the crystal as relaxed in r²SCAN+U+rVV10 (U = 1.7 eV on Mn)", "program": "dft"}, "notes": ["The remaining notes are on the crystal's structure and ground state.", "In our tests on five chlorides and bromides, the gap in r²SCAN with a U was up to 1.5 eV too narrow. We have tested no fluoride, whose gap may be several eV too narrow.", "r²SCAN+U+rVV10 can choose the wrong magnetic order, or give one to a crystal that really has none."], "structure": {"cell": {"a": 7.435, "b": 7.384, "c": 5.464}, "sites": [["Mn", "4d", 0.2407, 0.0893, 0.25], ["F", "4c", 0.1488, 0.25, 0], ["F", "4d", 0.0202, 0.0236, 0.25], ["F", "4d", 0.4191, 0.2348, 0.25], ["F", "8e", 0.3137, 0.5529, 0.5268]], "relaxed_in": "r²SCAN+U+rVV10 (U = 1.7 eV on Mn)", "starting_structure": "a guess, made by putting other elements into another crystal's structure, and relaxing or resizing it with learned potentials"}, "ground_state": {"method": "r²SCAN+U+rVV10", "program": "dft", "energy_above_hull_meV_per_atom": 58, "magnetic_order": "ferromagnetic"}, "notes_on_the_results": {"notes": ["The anisotropy is not settled, since the spins' response to spin–orbit coupling comes out unstable. An unstable response may be the method's fault, or the calculated collinear order may be no minimum."]}, "run_times": {"this_calculation": ["r²SCAN single point with force-theorem magnetic anisotropy, stopped by an error, 3 runs (24 atoms, 54 k-points, spin-polarised): 37 to 64 s each on 16 vCPUs (Intel Xeon), summing to 2.5 min."]}}